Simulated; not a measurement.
{"formula": "WAl2", "space_group": "P6_422", "property": "relaxed structure and formation energy", "method": {"name": "r²SCAN", "program": "dft", "known_error": "On alloys and other crystals with few anions or none in our tests, it missed measured formation enthalpies by 0.05 eV per atom and volumes by 1.5% on average."}, "notes": ["A learned potential took the relaxation's first steps, and DFT finished it. No distortion of lower symmetry was looked for, except any that an order of spins or orbitals brings, so the crystal may be unstable against one.", "The values with spin–orbit coupling rest on a further run, with no atom moved. All the others leave it out.", "The hull is built from a list of measured and predicted phases of these elements, in the same method. Most of those were relaxed by a learned potential and then loosely by DFT, which in a few left the potential's cell as it was.", "In our tests the cohesive energies of 22 transition metals missed by 0.4 eV per atom on average, and a compound carries its elements' errors in proportion.", "The states at the Fermi level are averaged over about 0.1 eV.", "The formation energy is relative to bcc W and fcc Al.", "A real form can lie above another if it is made at high pressure or temperature. DFT can also misrank two forms, as r²SCAN puts rutile above anatase, and hcp Co above bcc."], "values": {"formation_energy_eV_per_atom": -0.022, "energy_above_hull_meV_per_atom": 162, "cohesive_energy_eV_per_atom": 5.07, "band_gap_eV": 0.0, "states_at_fermi_level_per_eV_per_atom": 0.73, "unenhanced_sommerfeld_coefficient_mJ_per_K2_per_mol_of_atoms": 1.71, "density_g_per_cm3": 8.67, "volume_Å3_per_atom": 15.19, "magnetic_order": "none", "formation_energy_with_spin_orbit_eV_per_atom": -0.02, "band_gap_with_spin_orbit_eV": 0.0, "states_at_fermi_level_with_spin_orbit_per_eV_per_atom": 0.66, "dimensions_of_bonding": 3, "is_polar": false, "nearest_neighbours_Å": {"W–Al": 2.65}, "neighbours": {"W": "10 Al (4 at 2.65, 2 at 2.78 and 4 at 2.80 Å) and 4 W at 3.30 Å", "Al": "5 W (2 at 2.65, 1 at 2.78 and 2 at 2.80 Å) and 5 Al (2 at 2.66, 2 at 2.78 and 1 at 2.82 Å)"}, "lowest_mixture_of_other_formulas": [{"formula": "W3Al8", "space_group": "C2/m", "share_of_atoms": 0.873, "formation_energy_eV_per_atom": -0.2, "structure_is_by_analogy": true}, {"formula": "W3Al", "space_group": "Pm-3n", "share_of_atoms": 0.127, "formation_energy_eV_per_atom": -0.082, "structure_is_by_analogy": true}], "energy_above_that_mixture_meV_per_atom": 162}, "structure": {"cell": {"a": 4.834, "c": 6.757}, "sites": [["W", "3c", 0.5, 0, 0], ["Al", "6i", 0.1685, 0.337, 0]], "relaxed_in": "r²SCAN", "before_relaxation": {"source": "a calculated one from the Materials Project", "space_group": "P6_422", "cell": {"a": 4.873, "c": 6.787}, "sites": [["W", "3c", 0.5, 0, 0], ["Al", "6i", 0.1685, 0.337, 0]]}}, "notes_on_the_results": {"notes": ["Another structure of this formula, one from Alexandria in space group Cmcm, lies 109 meV per atom below the crystal. That structure has a formation energy of −0.132 eV per atom and 15.0 Å³ per atom, and is listed with 6 atoms in its primitive cell. On its own mesh of k-points, that structure's gap is zero in r²SCAN.", "The relaxed crystal is itself among the listed phases, one from the Materials Project, and the Materials Project or the COD lists a sample in its space group.", "No lower state came from starting with parallel or opposed spins."]}, "run_times": {"relaxation_and_ground_state": ["r²SCAN single point, 7 runs (9 atoms): from 7 s (384 k-points, light settings) to 1.9 min (384 k-points, spin-polarised, light settings) on 4 vCPUs, summing to 4.2 min.", "r²SCAN single point, 4 runs (18 atoms, 192 k-points, spin-polarised, light settings): 20 to 40 s each on 16 vCPUs, summing to 2.0 min.", "r²SCAN relaxation (9 atoms, 384 k-points, 4 steps): 21 s on 4 vCPUs (Intel Xeon).", "r²SCAN single point with band energies (9 atoms, 384 k-points, bands at 152 k-points): 20 s on 4 vCPUs (AMD EPYC).", "r²SCAN single point with density of states (9 atoms, 180 k-points, 1,440-point k-mesh for the density of states): 12 s on 4 vCPUs (Intel Xeon).", "r²SCAN+SOC single point with density of states (9 atoms, 180 k-points, 1,440-point k-mesh for the density of states): 21 s on 16 vCPUs (AMD EPYC).", "Together these used 58 vCPU-minutes."]}}